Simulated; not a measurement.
{"formula": "In2Se3", "space_group": "P-3m1", "property": "surface energy and band edges", "of": {"face": "(1 0 -1 1)", "termination": "In, with 3 Se at 1.52 Å beneath it as cut"}, "method": {"name": "r²SCAN+rVV10 on a slab", "program": "dft"}, "notes": ["The cut parts a slightly buckled plane of atoms, and a face that ends in the whole plane can have very different values.", "The cut breaks 15.0 In–Se (2.64 to 2.94 Å) bonds per nm², for the two new faces together.", "The slab is bare and stoichiometric. A learned potential (PET-OMat) chose its cut and starting positions, from which r²SCAN+rVV10 relaxed it, with its middle held.", "The remaining notes are on the crystal's structure and ground state.", "A real form can lie above another if it is made at high pressure or temperature. DFT can also misrank two forms, as r²SCAN puts rutile above anatase, and hcp Co above bcc."], "caution": "Some of these results are doubtful; see the notes after them.", "values": {"surface_energy_J_per_m2": null, "ionisation_energy_eV": null, "electron_affinity_eV": null}, "structure": {"cell": {"a": 3.955, "c": 9.548}, "sites": [["In", "2d", "1/3", "2/3", 0.1947], ["Se", "1a", 0, 0, 0], ["Se", "2d", "1/3", "2/3", 0.6661]], "relaxed_in": "r²SCAN+rVV10", "starting_structure": "a calculated one from the Materials Project", "slab": {"atoms": 35, "thickness_A": 22.6, "surface_cell": {"a": 3.96, "b": 10.33, "gamma": 79.0}}}, "ground_state": {"method": "r²SCAN+rVV10", "program": "dft", "energy_above_hull_meV_per_atom": 20, "magnetic_order": "none"}, "notes_on_the_results": {"notes": ["More than 3.5 Å below the face, neighbouring atoms move 0.7 Å against each other as the slab relaxes, so it may no longer be a piece of this crystal. So its figures are unreliable, and none is given as a value.", "The remaining notes are on the crystal's structure and ground state.", "The crystal lies 20 meV per atom above another structure of this formula, one built by analogy with a form of In₂S₃, in space group I4_1/amd.", "In r²SCAN+rVV10, a gap as narrow as this crystal's is often half the real one, or less."], "on_the_method": {"known_error": "None applies, since it gives no value."}}, "run_times": {"this_property": ["The learned potential PET-OMat, first guess at the structure, which DFT may not use (5 atoms): 9 s on 4 vCPUs (AMD EPYC).", "The learned potential PET-OMat, screening and relaxations of candidate slabs, 4 runs (at most 128 atoms): from 59 s (1 face) to 2.1 min (13 faces) on 16 vCPUs, summing to 5.4 min.", "r²SCAN+rVV10 relaxation in a fixed cell, 12 runs (cell with vacuum): from 1.8 min (25 atoms, 18 k-points, 4 steps) to 78 min (70 atoms, 9 k-points, 19 steps) on 16 vCPUs (AMD EPYC), summing to 3.4 h.", "r²SCAN+rVV10 single point, 14 runs (cell with vacuum): from 32 s (25 atoms, 24 k-points) to 4.0 min (70 atoms, 12 k-points) on 16 vCPUs, summing to 21 min.", "r²SCAN+rVV10 single point, 4 runs: from 15 s (5 atoms, 312 k-points) to 24 s (10 atoms, 120 k-points) on 4 vCPUs (AMD EPYC), summing to 72 s.", "r²SCAN+rVV10 single point with band energies, 6 runs (cell with vacuum): from 54 s (35 atoms, 24 k-points, bands at 21 k-points) to 9.3 min (70 atoms, 12 k-points, bands at 17 k-points) on 16 vCPUs (AMD EPYC), summing to 20 min.", "r²SCAN+rVV10 single point with band energies (5 atoms, 144 k-points, bands at 1 k-point): 5 s on 4 vCPUs (AMD EPYC).", "HSE06 single point with band energies (5 atoms, 144 k-points, bands at 1 k-point): 25 s on 16 vCPUs (AMD EPYC).", "HSE06 single point, 2 runs (10 k-points, cell with vacuum): 8.0 min (25 atoms) and 26 min (30 atoms) on 16 vCPUs (AMD EPYC).", "Together these used 76 vCPU-hours.", "These runs were for 6 cuts of its faces together."]}}